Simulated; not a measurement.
{"formula": "Ca3Pd2Au2", "space_group": "C2/m", "property": "orbital make-up of the electronic states", "method": {"name": "r²SCAN, with Löwdin's projections of the states", "program": "our DFT code", "known_error": "In our tests on 61 crystals, our DFT code and VASP agreed within 0.05 eV on a centre and 1 point on a share nine times in ten, but another choice of orbitals often changes a share by 10 to 60% of itself, and typically moves a centre by 0.1 eV, or by 0.3 for an early metal's d and 0.7 for a metal's p."}, "notes": ["Our DFT code projects the states on free atoms' orbitals, made orthogonal by Löwdin's method, and our own script averages over energy, so counts and shares are approximate.", "A shell's centre is the mean energy of the middle 80% of its filled states, over all its element's atoms, and its marks are the means around their 10% and 90% points. Its count includes its share of the bonds, so a formally empty shell has one too.", "Energies are from the Fermi level, and states are counted down to −12 eV. A shell may have gaps between its marks, so its centre is a mean and needn't be a level. Weight in a distant band can pull a mark far out, and the centre too.", "Densities of states are of both spins, and are converged to about 5%, except beside narrow peaks and in dips. Those at the Fermi level are averaged over about 0.1 eV, so beside a steep edge they take in its tail.", "The empty d shell of Ca is projected on for the shares, and not for the counts.", "The d shell of Ca is wide enough to take in part of the neighbours' states, so its weight at the Fermi level can be too high.", "These states are calculated without spin–orbit coupling, which would split Au 5d."], "caution": "Some of these results are doubtful; see the notes after them.", "structure": {"cell": {"a": 9.977, "b": 4.22, "c": 7.396, "beta": 92.61}, "sites": [["Ca", "2a", 0, 0, 0], ["Ca", "4i", 0.3674, 0, 0.6419], ["Pd", "4i", 0.0834, 0, 0.6458], ["Au", "4i", 0.3043, 0, 0.133]], "relaxed_in": "r²SCAN", "starting_structure": "a calculated one from the Alexandria database"}, "values": {"filled_shells": {"Pd 4d": {"electrons_per_atom": 9.7, "centre_eV": -2.97, "lower_mark_eV": -4.3, "upper_mark_eV": -1.9}, "Au 5d": {"electrons_per_atom": 9.8, "centre_eV": -4.61, "lower_mark_eV": -5.3, "upper_mark_eV": -3.3}}, "states_at_the_fermi_level_per_eV_per_atom": 0.39, "mean_states_per_eV_per_atom_in_ranges_from_the_fermi_level": {"−1.5 to 0 eV": 0.33, "−0.3 to 0 eV": 0.32, "0 to 0.3 eV": 0.49, "0 to 1.5 eV": 0.51}, "shares_at_the_fermi_level_percent": {"Ca 3d": 35, "Pd 4d": 8, "Au 5d": 3, "the rest": 54}, "states_at_the_fermi_level_per_eV_per_atom_of_its_element": {"Ca 3d": 0.32, "Pd 4d": 0.11, "Au 5d": 0.047}}, "ground_state": {"method": "r²SCAN", "program": "our DFT code", "energy_above_hull_meV_per_atom": 109, "magnetic_order": "none"}, "notes_on_the_results": {"notes": ["Within 1.5 eV of the Fermi level the density of states, per eV and atom and averaged over about 0.1 eV, is highest (0.57) at the upper end of that range. Within 1.5 eV of the Fermi level it is lowest (0.26) at −0.50 eV.", "The rest of the states lies in shells that aren't named, such as most elements' outer s, or in no orbital, as between the atoms. At the Fermi level it is so large that the named shells are a poor description. Most metals' empty p shells aren't projected on, so their neighbours' counts and shares take in part of that weight."]}, "run_times": {"this_property": ["Our DFT code, r²SCAN single point with density of states, 2 runs (7 atoms, 405 k-points, 2,601-point k-mesh for the density of states): 21 to 25 s each on 16 vCPUs (AMD EPYC).", "Of these, the runs added for the analysis of the shells (methods run: r²SCAN) used 6.7 vCPU-minutes.", "Of these, the runs added for the analysis of the Fermi level (methods run: r²SCAN) used 5.6 vCPU-minutes.", "A calculation may also rest on runs that weren't added for it."]}}